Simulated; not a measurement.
{"formula": "CaCu9In2", "space_group": "R-3m", "property": "plasma frequency and Fermi velocity", "method": {"name": "r²SCAN", "program": "The DFT code and BoltzTraP2 26.3.1", "known_error": "In our tests on 28 metals, its plasma frequencies missed the measured ones by 13% in the median and were mostly too high, most of all in the magnets Fe and FeSn, at 1.7 and 2.6 times the measured."}, "notes": ["BoltzTraP2 interpolated the bands from 826 irreducible k-points. The sums over the Fermi surface are at 300 K, without spin–orbit coupling. The plasma frequency is Drude's, unscreened. All electrons are taken to have one mean free path λ, which isn't calculated. Correlations that make electrons heavier are left out."], "values": {"plasma_frequency_eV": 4.88, "rms_fermi_velocity_1e5_m_per_s": 6.75, "resistivity_times_mean_free_path_1e-16_ohm_m2": 15.5, "lowest_plasma_frequency_eV": 4.46, "highest_plasma_frequency_eV": 5.62, "resistivity_times_mean_free_path_along_best_axis_1e-16_ohm_m2": 11.9, "resistivity_times_mean_free_path_along_worst_axis_1e-16_ohm_m2": 18.4}, "structure": {"cell": {"a": 5.029, "c": 23.969}, "sites": [["Ca", "3a", 0, 0, 0], ["Cu", "3b", 0, 0, 0.5], ["Cu", "6c", 0, 0, 0.3337], ["Cu", "18h", 0.1649, 0.8351, 0.249], ["In", "6c", 0, 0, 0.1406]], "relaxed_in": "r²SCAN", "starting_structure": "a calculated one from the Alexandria database"}, "ground_state": {"method": "r²SCAN", "program": "dft", "energy_above_hull_meV_per_atom": 51, "magnetic_order": "none"}, "notes_on_the_results": {"notes": ["The plasma frequency is 4.46 eV in the ab plane and 5.62 along c, with a root mean square of 4.88. On their own k-mesh, these sums have 0.29 states per eV and atom at the Fermi level.", "The resistivity times λ is 18.4 × 10⁻¹⁶ Ω m² in the ab plane and 11.9 along c, with a harmonic mean of 15.5.", "The remaining notes are on the crystal's structure and ground state.", "Another structure of this formula, one from Alexandria in space group P4/mbm, lies 17 meV per atom below the crystal."]}, "run_times": {"this_property": ["r²SCAN single point with band energies (12 atoms, 256 k-points, bands at 58 k-points): 22 s on 4 vCPUs (AMD EPYC).", "r²SCAN single point with band energies, 7 runs (12 atoms, 256 k-points): from 16 s (bands at 132 k-points) to 27 s (bands at 320 k-points) on 16 vCPUs (AMD EPYC), summing to 2.4 min.", "BoltzTraP2, band interpolation and Boltzmann transport, 4 runs (12 atoms, 7 bands): from 6 s (58 irreducible k-points) to 15 s (826 irreducible k-points) on 4 vCPUs (AMD EPYC), summing to 39 s.", "Together these used 42 vCPU-minutes."]}}